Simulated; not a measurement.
{"title": "Dissociative adsorption, on bare Nb(110): H₂ dissociates at a bond to H", "sort": "dissociative adsorption", "process": "Steps of this sort occur in chemical vapour and atomic layer deposition. These molecules and this surface are one of many combinations that were calculated for comparison, and need not be a working process.", "equation": "H₂ → H* + H*", "notation": "A star marks what is bound to the surface.", "surface": "bare Nb(110)", "molecules": ["H₂, hydrogen"], "series": [{"series": "on several surfaces: H₂ dissociates at a bond to H", "what_changes": "the surface", "here": "bare Nb(110)"}, {"series": "on bare Nb(110): HY dissociates at a bond to H", "what_changes": "the molecule HY", "here": "H₂"}], "method": {"slab": "The slab was cut from the bulk crystal, with 4 atomic layers. The lowest 2 are held at the bulk's places. The cell has r²SCAN+rVV10's own lattice constants. For this record DFT relaxed all but the 32 held atoms of the slab's 64 (Nb₆₄), in a periodic cell of 11.41 by 11.41 Å at 109° (1.23 nm²) that is 27.5 Å high.", "dft": "Plane-wave PAW DFT in our DFT code, with a cutoff of 510 eV (around which the plane waves fade out), a 3×3 mesh of k-points centred on Γ, Gaussian smearing of 0.2 eV and a dipole correction. Each gas is one molecule in a box, at the same cutoff. Structures were converged on r²SCAN+rVV10's own forces, to 0.03 eV/Å unless a doubt says otherwise, by our optimiser, in which a learned potential only chooses the next point. Each energy is then a single point with a search for lower electronic states, magnetic ones included. The values in rev-vdW-DF2 and RPBE are such single points on r²SCAN+rVV10's structures, and not those methods' own minima or saddles. RPBE has no dispersion term, so can put a state that dispersion binds, as it does a large adsorbed molecule, far too high.", "search": "Paths were searched with the potential PET-MAD (PET-MAD-S 1.6, learned from r²SCAN without spin), with D3(BJ) added. From 3 choices of reacting atoms it relaxed 211 poses with the bonds half made, tried to climb from 29 of them to saddles, and drove the bonds from 20 other starts, and found 37 paths, repeats included. The choices were of these sorts: over one Nb atom; with the molecule's H brought to a Nb atom bonded to ten Nb, and its H to a Nb atom bonded to ten Nb. A second learned potential made 147 further searches for saddles and relaxed 200 poses of the adsorbed gas. The path that is given began as the second potential's proposal. 9 of the lowest paths were then tried in DFT. The record gives one that runs downhill from the gas if there is one, and otherwise the lowest, preferring those without side reactions. Each saddle has a negative curvature in DFT, and was followed down on both sides. A lower path, or another reaction altogether, may exist. Any barrier between the gas and the path's start wasn't searched for in DFT.", "zero_point_terms": "They are harmonic, from the vibrations of 4 atoms at and around the reacting bonds, with all the others held. Each is for r²SCAN+rVV10's own states, and needn't suit a method whose value is between others.", "warnings": "The optimiser's points go through the program's interface for dynamics, which can warn of a trajectory's energy whenever the search jumps to an unrelated structure. A real change of electronic state at a given structure shows against its single point, and is then listed as a doubt."}, "known_errors": ["This sort of step missed our check against measurements. Against 10 barriers from the gas to the dissociation of H₂, CH₄ and NH₃ on elemental metals, derived from experiments, r²SCAN+rVV10 was off by 0.34 eV on average (55% of their mean size), and too low in 9. Of 24 differences over 0.3 eV between those cases, r²SCAN+rVV10 had the right sign in 24, and was off by 0.26 eV (35%) on average. Most of the references are for a rigid face, where ours relaxes. That of H₂ on Ru is on the way in from the gas, where ours is a later saddle. No precursor was checked.", "In 97 random steps of this kind, searched with one potential, a second search with twice the tries found a path more than 0.1 eV lower, or one with no barrier, in 16, where barriers averaged 0.9 eV. Three slower ones hadn't ended, and neither search can find a mechanism that wasn't among its routes.", "On our structures, mostly of non-metals, VASP's single points repeated 133 of r²SCAN+rVV10's barriers to 0.008 eV on average (1% of their mean size), and 159 reaction energies to 0.012 eV (1%). A finer k-mesh moved such values by under 0.01 eV on average (under 1%), and by 0.17 eV at most.", "Energies are electronic ones, extrapolated to no smearing, with no zero-point, thermal or entropy terms and no spin–orbit coupling. They hold for this slab and coverage, and the slab's size wasn't varied for this case."], "doubts": ["Some of these results are doubtful; see the notes after them."], "reacting_bonds": {"site_and_mechanism": "with the molecule's H brought to a Nb atom bonded to ten Nb, and its H to a Nb atom bonded to ten Nb", "bonds_to_break": ["H66–H65"], "pairs_that_the_search_drew_together": ["H66–Nb52", "H65–Nb49"]}, "outcome": "One saddle was found on the path.", "values": [{"quantity": "barrier, for a later part of the step", "definition": "The energy of the saddle less that of the path's start.", "eV": null, "withheld_because": ["What the step parts has already parted in the path's start, and lies closer again at the saddle. So the path doesn't climb from the step's reactant, and that saddle may be a later rearrangement's."]}, {"quantity": "saddle's energy from the gas, for a later part of the step", "definition": "The energy of the saddle less that of the reactants apart. It's negative where the saddle lies below the gas's level.", "eV": null, "withheld_because": ["What the step parts has already parted in the path's start, and lies closer again at the saddle. So the path doesn't climb from the step's reactant, and that saddle may be a later rearrangement's."]}, {"quantity": "reverse barrier, for a part of the step", "definition": "The energy of the saddle less that of the path's end.", "eV": null, "withheld_because": ["What the step parts has already parted in the path's start, and lies closer again at the saddle. So the path doesn't climb from the step's reactant, and that saddle may be a later rearrangement's."]}, {"quantity": "adsorption energy", "definition": "The energy of the adsorbed complex less that of the reactants apart. It's negative where the gas binds, before it reacts. Only places near the reacting sites were searched.", "eV": null, "withheld_because": ["In that state the molecule floats over 6 Å from the face, so it isn't adsorbed."]}, {"quantity": "reaction energy", "definition": "The energy of the path's end less that of the reactants apart. It's negative where the step releases energy. The product is the minimum in which this path ends, and may not be the lowest.", "eV": {"r²SCAN+rVV10": -1.99, "rev-vdW-DF2": -1.69, "RPBE": -1.44}, "agreement": "The slab's 2 methods with dispersion agree on the sign, and span 0.30 eV, or 15% of r²SCAN+rVV10's value. RPBE, without dispersion, has the same sign as r²SCAN+rVV10.", "zero_point_term_to_add_eV": {"r²SCAN+rVV10": 0.09}}, {"quantity": "reaction energy to the lowest product found", "definition": "The same equation's energy, to the lowest product of a separate search over sites and conformers, which a learned potential proposed and DFT relaxed. No path to that product was calculated. This case's series take this value. Its route or site, before it relaxed: over one Nb atom. In it H65 is bonded to Nb52, Nb64 and Nb49; H66 is bonded to Nb56, Nb52 and Nb53.", "eV": {"r²SCAN+rVV10": -2.11, "rev-vdW-DF2": -1.8, "RPBE": -1.56}, "agreement": "The slab's 2 methods with dispersion agree on the sign, and span 0.31 eV, or 15% of r²SCAN+rVV10's value. RPBE, without dispersion, has the same sign as r²SCAN+rVV10."}], "notes": ["No rate is given, since the barrier or the vibrations that were calculated don't support one."], "states": {"about": "All of these are r²SCAN+rVV10's, unless a key names another method. An atom's number is its place in the cell, and a bonded neighbour is any atom within about 1.3 times the sum of the covalent radii, which at a saddle can be a mere contact. Energies count from the surface before the step, with any arriving gas far away. An imaginary wavenumber is from DFT's curvature along a direction that the optimiser's model gave, so its size is a lower limit. Stiff vibrations are the harmonic ones above 1300 cm⁻¹, of the atoms around the reacting bonds alone. Where a molecule has no bound empty level, its LUMO is a state of its box. A d band's centre is taken from 10 eV below the Fermi level to 5 eV above. The dipole is the whole cell's, and is positive where its positive end is on top.", "in_order": [{"state": "the surface before the step", "is": "a minimum", "bonded_neighbours_Å": {"Nb49": "10 Nb at 2.77 to 3.29", "Nb52": "10 Nb at 2.78 to 3.29"}, "bader_charges_e": {"Nb49": -0.11, "Nb52": -0.11}, "work_function_eV": 4.67, "d_band_centres_from_the_fermi_level_eV": {"Nb49": 0.74, "Nb52": 0.74}, "dipole_e_Å": 0.04}, {"state": "the arriving gas", "is": "a molecule of H₂", "lengths_Å": {"H66–H65": 0.74}, "stiff_vibrations_per_cm": [4432], "bonded_neighbours_Å": {"H65": "H66 0.74", "H66": "H65 0.74"}, "bader_charges_e": {"H65": 0.0, "H66": 0.0}, "homo_lumo_gap_eV": {"r²SCAN+rVV10": 10.91}}, {"state": "the adsorbed complex", "is": "a minimum off the path, the lowest that was found with the gas whole, which may lie at another site", "energy_eV": -0.01, "lengths_Å": {"H66–H65": 0.74, "H65–Nb53": 6.41, "H65–Nb56": 6.66}, "stiff_vibrations_per_cm": [4424], "bonded_neighbours_Å": {"Nb53": "10 Nb at 2.77 to 3.29", "Nb56": "10 Nb at 2.77 to 3.30", "H65": "H66 0.74", "H66": "H65 0.74"}, "bader_charges_e": {"Nb53": -0.11, "Nb56": -0.11, "H65": 0.0, "H66": 0.0, "sum over the atoms from the gas": 0.0}, "work_function_eV": 4.67, "dipole_e_Å": 0.04}, {"state": "the path's start", "is": "a minimum", "energy_eV": -2.11, "lengths_Å": {"H66–H65": 3.25, "H66–Nb52": 2.04, "H65–Nb49": 3.85}, "bonded_neighbours_Å": {"Nb49": "H66 2.04, 10 Nb at 2.76 to 3.30", "Nb52": "H66 2.04, H65 2.04, 10 Nb at 2.83 to 3.32", "H65": "Nb64 2.04, Nb52 2.04, Nb63 2.04", "H66": "Nb49 2.04, Nb52 2.04, Nb53 2.04"}, "bader_charges_e": {"Nb49": 0.14, "Nb52": 0.37, "H65": -0.61, "H66": -0.61, "sum over the atoms from the gas": -1.22}, "work_function_eV": 4.64, "dipole_e_Å": 0.06, "other_bonds_since_the_reactants": "Nb49–H66, Nb52–H65, Nb53–H66, Nb63–H65 and Nb64–H65 formed"}, {"state": "the saddle", "is": "a saddle", "energy_eV": -1.8, "lengths_Å": {"H66–H65": 2.49, "H66–Nb52": 2.04, "H65–Nb49": 2.94}, "imaginary_wavenumber_per_cm": 405, "stiff_vibrations_per_cm": [1365], "bonded_neighbours_Å": {"Nb49": "H66 2.05, 10 Nb at 2.76 to 3.31", "Nb52": "H65 1.93, H66 2.04, 10 Nb at 2.81 to 3.30", "H65": "Nb52 1.93, Nb64 1.94", "H66": "Nb53 2.02, Nb52 2.04, Nb49 2.05"}, "bader_charges_e": {"Nb49": 0.2, "Nb52": 0.41, "H65": -0.57, "H66": -0.6, "sum over the atoms from the gas": -1.18}, "work_function_eV": 4.65, "dipole_e_Å": 0.05, "other_bonds_since_the_reactants": "Nb53–H66 and Nb64–H65 formed"}, {"state": "the path's end", "is": "a minimum", "energy_eV": -1.99, "lengths_Å": {"H66–H65": 2.16, "H66–Nb52": 2.06, "H65–Nb49": 2.06}, "bonded_neighbours_Å": {"Nb49": "H66 2.05, H65 2.06, 10 Nb at 2.78 to 3.32", "Nb52": "H65 2.05, H66 2.06, 10 Nb at 2.78 to 3.32", "H65": "Nb64 1.99, Nb52 2.05, Nb49 2.06", "H66": "Nb53 2.00, Nb49 2.05, Nb52 2.06"}, "bader_charges_e": {"Nb49": 0.33, "Nb52": 0.33, "H65": -0.59, "H66": -0.58, "sum over the atoms from the gas": -1.17}, "work_function_eV": 4.63, "dipole_e_Å": 0.06, "other_bonds_since_the_reactants": "Nb49–H66, Nb52–H65, Nb53–H66 and Nb64–H65 formed"}]}, "structures": {"about": "Positions in Å of the reacting groups and the atoms that hold them, with the vacuum along +z. The slab is periodic in its plane, so two bonded atoms may be printed a cell apart. The minima and saddles are r²SCAN+rVV10's.", "the path's start": "Nb49 3.75 5.41 12.89; Nb52 4.80 2.66 12.97; Nb53 6.64 5.33 12.94; Nb63 2.89 0.03 12.94; Nb64 1.86 2.73 12.89; H65 3.28 1.75 13.98; H66 5.15 4.40 13.98", "the saddle": "Nb49 3.72 5.42 12.92; Nb52 4.81 2.68 12.97; Nb53 6.66 5.34 12.92; Nb63 2.91 -0.01 12.91; Nb64 1.87 2.70 12.91; H65 3.32 2.80 14.19; H66 5.19 4.43 13.95", "the path's end": "Nb49 3.75 5.37 12.96; Nb52 4.81 2.70 12.96; Nb53 6.70 5.37 12.90; Nb63 2.87 0.01 12.89; Nb64 1.86 2.70 12.90; H65 3.28 3.63 13.95; H66 5.28 4.44 13.95"}, "notes_on_the_results": {"doubts": ["At the path's start H65–H66 parted already. No saddle was located for that, and one may lie higher.", "One of the potential's lowest adsorbed complexes reacted as DFT relaxed it, by this step or another, so there may be a way with no barrier, or a deeper well before the saddle."]}, "run_times": ["search for the step's paths with the learned potential PET-MAD and D3(BJ) (66 atoms): 2,131 s on 16 vCPUs (AMD EPYC).", "first guesses at the step's saddles with the learned potential PET-MAD and D3(BJ) (66 atoms): 161 s on 16 vCPUs (AMD EPYC).", "searches for saddles and their ends with a learned potential, and not DFT, 3 runs (66 atoms): 8 to 61 s each on one shared H100.", "turning groups about their bonds, with no energies: 3 s on 4 vCPUs (Intel Xeon).", "relaxations with a learned potential, and not DFT, 2 runs (66 atoms): 9 to 15 s each on one shared H100.", "checks of the proposed structures with the learned potential PET-MAD and D3(BJ), 2 runs (66 atoms): 11 to 47 s each on 8 vCPUs (AMD EPYC, Intel Xeon).", "r²SCAN+rVV10 relaxation in our DFT code, with the learned potential PET-MAD choosing the steps, 7 runs (64 to 66 atoms): 220 to 1,205 s each on 16 vCPUs (AMD EPYC, Intel Xeon).", "r²SCAN+rVV10 single point in our DFT code, with a search for lower electronic states, 10 runs (64 to 66 atoms): 861 to 2,011 s each on 16 vCPUs (AMD EPYC, AMD EPYC 9755, Intel Xeon, Intel Xeon 6975P-C, Intel Xeon Platinum 8488C).", "r²SCAN+rVV10 relaxation of a molecule in our DFT code, with the learned potential PET-MAD choosing the steps (2 atoms): 11 s on 8 vCPUs (AMD EPYC).", "r²SCAN+rVV10 single point of a molecule in our DFT code, with a search for lower electronic states (2 atoms): 13 s on 8 vCPUs (AMD EPYC).", "r²SCAN+rVV10 search for saddles and their ends in our DFT code, with the learned potential PET-MAD choosing the steps (66 atoms): 13,053 s on 16 vCPUs (Intel Xeon).", "search for the lowest product with the learned potential PET-MAD and D3(BJ) (66 atoms): 155 s on 16 vCPUs (AMD EPYC).", "rev-vdW-DF2 single point in our DFT code, with a search for lower electronic states, 3 runs (64 to 66 atoms): 366 to 728 s each on 16 vCPUs (AMD EPYC, Intel Xeon 6975P-C, Intel Xeon Platinum 8488C).", "RPBE single point in our DFT code, with a search for lower electronic states, 3 runs (64 to 66 atoms): 247 to 371 s each on 16 vCPUs (AMD EPYC).", "rev-vdW-DF2 single point of a molecule in our DFT code, with a search for lower electronic states (2 atoms): 9 s on 8 vCPUs (AMD EPYC).", "RPBE single point of a molecule in our DFT code, with a search for lower electronic states (2 atoms): 5 s on 8 vCPUs (AMD EPYC).", "rev-vdW-DF2 single points on 3 structures in our DFT code, with a search for lower electronic states (66 atoms): 1,960 s on 16 vCPUs (Intel Xeon Platinum 8488C).", "RPBE single points on 3 structures in our DFT code, with a search for lower electronic states (66 atoms): 1,531 s on 16 vCPUs (Intel Xeon 6975P-C).", "r²SCAN+rVV10 force constants by finite differences in our DFT code, 5 runs (64 to 66 atoms): 483 to 2,273 s each on 16 vCPUs (AMD EPYC 9755, Intel Xeon, Intel Xeon 6975P-C, Intel Xeon Platinum 8488C).", "r²SCAN+rVV10 force constants by finite differences in our DFT code (2 atoms): 19 s on 8 vCPUs (AMD EPYC)."]}